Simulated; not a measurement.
{"formula": "RbCuBr2F", "space_group": "P2_1/m", "property": "effective masses", "method": {"name": "r²SCAN+rVV10 without spin–orbit coupling or phonons, as the bare bands' conductivity masses, averaged over each edge's carriers at 300 K", "program": "The DFT code and BoltzTraP2 26.3.1"}, "notes": ["A carrier's mass is the harmonic mean over directions.", "The distance to the next band is the least at one k-point, among the states within 0.1 eV of the edge.", "The moments are held in their order, which a real crystal may have lost at 300 K. Another order, even of nearly the same energy, can halve or double a heavy mass.", "Values are capped at 50 mₑ. A heavier mass is only rough, and the interpolation's noise can make it far too light.", "The remaining notes are on the crystal's structure and ground state.", "Without a U, the gap in r²SCAN+rVV10 of a compound with moments on an open d shell can be several times too narrow.", "r²SCAN+rVV10 can choose the wrong magnetic order, or give one to a crystal that really has none."], "caution": "Some of these results are doubtful; see the notes after them.", "structure": {"cell": {"a": 7.25, "b": 4.322, "c": 8.167, "beta": 106.84}, "sites": [["Rb", "2e", 0.1056, 0.25, 0.3159], ["Cu", "2e", 0.3804, 0.25, 0.7826], ["Br", "2e", 0.6013, 0.25, 0.3714], ["Br", "2e", 0.7025, 0.25, 0.9506], ["F", "2e", 0.1172, 0.25, 0.6868]], "relaxed_in": "r²SCAN+rVV10", "starting_structure": "a calculated one from the Alexandria database"}, "values": {"electron_mass_mₑ": 6.1, "electron_masses_by_direction_mₑ": {"along b": 2.3, "at 4° from [10−1]": 33, "at 11° from [101]": 45}, "electron_density_of_states_mass_mₑ": 7.0, "effective_density_of_conduction_states_at_300_K_per_cm3": 4.6e+20, "distance_to_the_next_conduction_band_of_its_spin_eV": 0.0, "hole_mass_mₑ": 3.0, "hole_masses_by_direction_mₑ": {"along b": 1.0, "along c": 22, "normal to the bc plane": "over 50"}, "hole_density_of_states_mass_mₑ": 4.8, "effective_density_of_valence_states_at_300_K_per_cm3": 2.7e+20, "distance_to_the_next_valence_band_of_its_spin_eV": 0.18}, "ground_state": {"method": "r²SCAN+rVV10", "program": "dft", "energy_above_hull_meV_per_atom": 52, "magnetic_order": "antiferromagnetic"}, "notes_on_the_results": {"notes": ["Holes: 1.04 mₑ along b, 21.7 along c and 220 normal to the bc plane, with a harmonic mean of 2.96. Their density-of-states mass, with all bands and valleys, is 4.85 mₑ. At the edge's own wavevector, the next band of its spin lies 0.36 eV lower. Among the states within 0.1 eV of the edge, that vertical distance falls to about 0.18 eV.", "The gap of these bands, 0.67 eV, is well under HSE06's, 2.27, but HSE06 can overstate the gaps of such compounds, so either may be the nearer.", "The magnetic cell is twice as large as the crystal's primitive cell. That folds the bands, so the next band can be the same one, brought from another wavevector.", "The remaining notes are on the crystal's structure and ground state.", "The crystal's relaxation moved far from the starting structure."], "on_the_method": {"known_error": "We have no test on magnets or on bands as narrow as its electrons', whose masses depend strongly on the functional, and whose real carriers often hop as small polarons."}}, "run_times": {"this_property": ["r²SCAN+rVV10 single point with band energies, 6 runs (20 atoms, 80 k-points, spin-polarised): from 16 s (bands at 39 k-points) to 2.0 min (bands at 320 k-points) on 16 vCPUs, summing to 5.2 min.", "BoltzTraP2, band interpolation and Boltzmann transport (20 atoms, 12 bands, 392 irreducible k-points): 4 s on 4 vCPUs (AMD EPYC).", "Together these used 84 vCPU-minutes."]}}